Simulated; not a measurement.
{"formula": "Ni3Pd", "space_group": "Pm-3m", "property": "magnetocrystalline anisotropy and orbital moments", "method": {"name": "r²SCAN with spin–orbit coupling, by second variation with a local stand-in for r²SCAN's exchange–correlation kernel in the spins' response", "program": "dft", "known_error": "We haven't tested its orbital moments against measurements."}, "notes": ["Orbital moments are means over a site's atoms, within atomic spheres, in second variation, and positive where parallel to the atom's spin.", "The finest k-mesh has 864 points, with 39 empty bands and a smearing of 0.1 eV.", "The remaining notes are on the crystal's structure and ground state.", "r²SCAN can give a metal moments that are too large, or that the real one lacks, and can choose the wrong order."], "values": {"anisotropy_constant_MJ_per_m3": null, "spin_magnetisation_T": 0.68, "orbital_moments_μB": {"spins along a": {"Ni": 0.06, "Pd": 0.024}}}, "measured": ["Measured on Ni0.75Pd0.25 (alloy, Fm-3m): saturation moment per atom 0.59 μB."], "structure": {"cell": {"a": 3.608}, "sites": [["Ni", "3c", 0, 0.5, 0.5], ["Pd", "1a", 0, 0, 0]], "relaxed_in": "r²SCAN", "starting_structure": "a calculated one from the Alexandria database"}, "ground_state": {"method": "r²SCAN", "program": "dft", "energy_above_hull_meV_per_atom": 44, "magnetic_order": "ferromagnetic"}, "notes_on_the_results": {"notes": ["Spin–orbit coupling is added to the collinear state by second variation. In r²SCAN the spin moments within atomic spheres are Ni 0.88, Pd 0.31 μB.", "The crystal and its order are cubic, so to second order in the coupling no direction is favoured. The fourth-order constant that is left isn't calculated. In a metal it is usually some hundredths of a MJ/m³, but can be much more where an atom has a large orbital moment."]}, "run_times": {"this_property": ["r²SCAN single point with force-theorem magnetic anisotropy (4 atoms, 864 k-points, spin-polarised): 15 s on 4 vCPUs (AMD EPYC)."]}}